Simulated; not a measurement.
{"formula": "Li2SnGeCl6", "space_group": "R3", "property": "refractive index and optical absorption", "method": {"name": "r²SCAN+rVV10 by independent particles, moved to HSE06's gap, without excitons, local fields, phonons or spin–orbit coupling", "program": "dft", "known_error": "In our tests on 54 crystals with direct gaps over 1.2 eV, it missed the refractive index measured below the gap by 3% on average, while Abbe numbers were about a quarter too high, and absorption near the edge was often only half the measured."}, "notes": ["The onsets rest on HSE06's gap, which is too narrow in such halides, and leave out excitons, which lower a real edge and so take back part of that error. In our tests on five, that gap lay from 1.5 eV under the measured edge of absorption to 0.3 above it.", "If this is a halide perovskite, its gap with the coupling is far too narrow: in our tests by 0.5 eV with germanium, and in static cubic cells by 1.1 to 2.1 with tin and 1.5 with lead.", "Coordinates of k are in the reciprocal axes of the conventional cell.", "The remaining notes are on the crystal's structure and ground state.", "The gap of a halide in r²SCAN+rVV10 is typically 25 to 35% too narrow, by our tests."], "values": {"refractive_index_at_long_wavelengths": 1.92, "electronic_permittivity": 3.67, "refractive_index_at_589_nm": 1.97, "refractive_index_at_589_nm_by_polarisation": {"across c": 1.98, "along c": 1.96}, "birefringence_at_long_wavelengths": 0.02, "birefringence_at_589_nm": 0.026, "abbe_number": 23, "onset_of_direct_absorption_at_1_per_μm_eV": 4.81, "onset_above_band_gap_eV": 0.04, "onset_of_direct_absorption_at_10_per_μm_eV": 4.88, "direct_absorption_at_589_nm_per_μm": 0, "efficiency_of_an_ideal_solar_cell_0.5_μm_thick_by_direct_absorption_percent": 0.0}, "structure": {"cell": {"a": 6.841, "c": 18}, "sites": [["Li", "3a", 0, 0, 0], ["Li", "3a", 0, 0, 0.4881], ["Sn", "3a", 0, 0, 0.1861], ["Ge", "3a", 0, 0, 0.672], ["Cl", "9b", 0.0138, 0.4221, 0.759], ["Cl", "9b", 0.0156, 0.5718, 0.2591]], "relaxed_in": "r²SCAN+rVV10", "starting_structure": "a calculated one from the Alexandria database"}, "ground_state": {"method": "r²SCAN+rVV10", "program": "dft", "energy_above_hull_meV_per_atom": 24, "magnetic_order": "none"}, "notes_on_the_results": {"notes": ["Every transition is moved up by 0.62 eV, which makes the least direct gap 4.81 eV, as in HSE06. The band gap in HSE06 is 4.77 eV, and without phonons nothing is absorbed between the two.", "The transition across r²SCAN+rVV10's least direct gap, at the zone-boundary point k = (0, 0.5, 1), is allowed: its Kane energy 2|p|²/m is 1.09 eV, as a mean over polarisations (1.5 across c and 0.31 along c).", "The polarisations' onsets lie close together: their spread, from where one reaches 1 per μm to where all do, is 0.01 eV.", "Up to 12 eV, the mean ε₂, smoothed by 0.1 eV, has peaks of 4.2 at 5.2 eV, 5.1 at 6.6 eV and 4.4 at 7.4 eV."]}, "run_times": {"this_property": ["HSE06 single point with band energies (10 atoms, 25 k-points, bands at 4 k-points): 20 s on 16 vCPUs (Intel Xeon).", "r²SCAN+rVV10 single point with independent-particle optics (10 atoms, 4×4×4 k-mesh, 83 bands, k·p interpolation between the k-points): 60 s on 4 vCPUs (Intel Xeon).", "r²SCAN+rVV10 single point with independent-particle optics (10 atoms, 4×4×4 k-mesh, 1 k-point for the optics, 23 empty bands): 49 s on 4 vCPUs (Intel Xeon).", "Together these used 13 vCPU-minutes."]}}